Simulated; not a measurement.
{"subject": "Diffusion of one Cu adatom on Pd(111)", "series": ["Adatoms on Pd(111), in which the adatom changes", "Cu adatoms on metals' close-packed faces, in which the substrate's metal changes"], "substrate": "The cell has Pd₆₄ and one adatom, in 10.96 × 10.96 Å at 60°, and is 22.1 Å high. It was cut from the fcc crystal (a = 3.875 Å in PBEsol), with close-packed rows along x, and its lowest 32 atoms are held. The clean slab was relaxed in each semilocal method, also from one random shake, which found nothing lower by over 0.02 eV. No other reconstruction was tried, whatever the real face does.", "method": {"PBEsol": "Plane-wave PAW in the DFT code, with a cutoff of 420 eV (the middle of a smooth one), 3 × 3 k-points centred on Γ, Gaussian smearing of 0.15 eV extrapolated to zero, and a dipole correction. Sites and saddles were run without spin, unless a test of each found a lower magnetic state. Each site and saddle is converged to 0.03 eV/Å on DFT's own forces, and each saddle's DFT curvature along its path is negative or nearly zero, unless a doubt says otherwise. Forces had an SCF tolerance of 1e-6 eV an atom, which is looser than the default. Each energy had the default, and the program's search for lower electronic states. In a magnetic slab that search keeps the order of the slab's moments.", "r²SCAN+rVV10": "Converged in the same way at its own lattice constant (+0.4%), with a cutoff of 450 eV. Its points began at PBEsol's, and it had no search of its own for other sites or paths.", "RPBE": "Converged in the same way at its own lattice constant (+2.7%), with a cutoff of 420 eV. Its points began at PBEsol's, and it had no search of its own for other sites or paths.", "search": "The learned potential PET-MAD-S v1.6.0 and then PET-OMAD-S v1.0.0, corrected to this case's 9 PBEsol points, proposed the structures. From 6 unlike places it found 2 sites and traced 2 paths between sites, and 4 exchanges with one surface atom, of which DFT followed the lowest if it came within about 0.6 eV of the hops. Every energy here is DFT's, but which sites a saddle joins, and the stability of each point in other directions, rest on that corrected potential. An exchange that DFT didn't follow can still end far below the adatom's lowest site.", "left_out": "The energies have no zero-point or thermal part, and no spin–orbit coupling. The cell is neutral, and the surface has no defects but those named."}, "known_errors": ["Against 87 measured barriers on flat faces, mostly of metals, r²SCAN+rVV10's median error is 26% (0.08 eV), more often too high than too low, which misses our mark of 20%. Between cases that share an adatom or a substrate and differ by over 0.1 eV, it has the right order in 169 of 186 pairs, with a mean error of 47% of the mean difference. The measurements have errors too, and those of different laboratories sometimes differ severalfold. On the 67 that all three have, the median errors are 25% in r²SCAN+rVV10, 26% in PBEsol and 19% in RPBE.", "Against 26 measured adsorption energies of metal atoms, nearly all on metals, r²SCAN+rVV10's median error is 26% (0.53 eV; always guessing the measured median gives 15%), and it binds too strongly in 21. That misses our mark of 10%.", "A harder search from other starts, begun on another potential, was made for 24 random cases of this sort. It changed none of 31 barriers by over 0.03 eV, and 2 more had a value in only one of the searches. Rearranged structures are only met by chance, and it met one over 0.1 eV below the usual search's lowest in 1 of those cases. In one its lowest site was 1.6 eV (20%) higher.", "In 15 random cases on flat metals, two more layers with a finer k-mesh and more vacuum changed barriers by a mean of 0.01 eV (2% of their mean size) and at most 0.03 eV, and adsorption energies by a mean of 0.04 eV (1% or less of their mean size) and at most 0.14 eV. In 1 case the larger cell gave no barrier. In one more the two cells' lowest sites were unlike structures, 2.8 eV apart.", "In 11 random cases on flat metals, a wider cell changed barriers by a mean of 0.01 eV (3% of their mean size) and at most 0.07 eV, and adsorption energies by a mean of 0.04 eV (1% of their mean size) and at most 0.11 eV. In one more the two cells' lowest sites were unlike structures, 1.1 eV apart."], "meanings": "An adsorption energy is from the clean slab and the free atom, and is negative where the atom binds. A barrier for hopping is the highest saddle on the lowest route that was found from the adatom's lowest site to a copy of it, less that site's energy. A structure counts as rearranged, and not as a site, if an atom of the slab has left its place, or if the adatom lies over 2 Å below where it would touch the slab from above (by covalent radii).", "doubts": ["Some of these results are doubtful; see the notes after them."], "energies_eV": {"barrier for hopping, in the easiest direction": {"PBEsol": 0.13, "r²SCAN+rVV10": 0.127, "RPBE": 0.107}, "adsorption energy": {"PBEsol": -3.313, "r²SCAN+rVV10": -3.349, "RPBE": -2.462}}, "agreement_between_methods": ["The barrier for hopping spans 0.023 eV among these 3 methods, or 19% of their mean size.", "The adsorption energy spans 0.887 eV among these 3 methods, or 29% of their mean size.", "They agree on the sign of each energy that more than one of them gives."], "rates_per_second": {"about": "At 25, 100, 250 and 400 °C, for crossing one copy of that saddle from the site that its barrier counts from, by transition-state theory with no tunnelling or recrossing. Every method takes PBEsol's prefactors, which treat the adatom alone, on a held slab, as a quantum harmonic oscillator. The prefactors haven't been checked against measurements, and an error of 0.1 eV in a barrier changes a rate 49-fold at 25 °C and 5.6-fold at 400 °C.", "hopping, in the easiest direction": {"prefactor": "2.3e12, 2.3e12, 2.3e12, 2.3e12 (from vibrations of 3.1, 3.1 and 5.8 THz at the site, and 4.1 and 5.9 THz across the saddle)", "note": "The barrier is under 3 kT from 250 °C in PBEsol, r²SCAN+rVV10 and RPBE. The motion is then no longer by separate hops, and the rate is only a scale.", "PBEsol": "1.5e10, 4.0e10, 1.3e11, 2.5e11", "r²SCAN+rVV10": "1.6e10, 4.4e10, 1.4e11, 2.6e11", "RPBE": "3.6e10, 8.3e10, 2.1e11, 3.6e11", "fastest_over_slowest": "2.4, 2, 1.7, 1.5"}}, "routes_in_PBEsol": {"barrier for hopping, in the easiest direction": "Routes of this height span the whole plane. On the corrected potential one of them has 2 moves, of 1.6 and 1.6 Å, and advances by (-1.4, 2.4) Å."}, "sites_and_saddles_in_PBEsol": {"lowest site": {"place": "an fcc hollow (above no atom of the second layer)", "nearest_neighbours_A": "3 Pd at 2.45", "height_over_the_clean_slab's_outermost_atom_A": 1.81, "most_displaced_atom_of_the_slab": "Pd, by 0.06 Å", "adatom's_Bader_charge_e": 0.24, "adatom's_Hirshfeld_moment_muB": 0.0, "change_in_the_work_function_eV": -0.37, "atoms_around_the_adatom_A": "Cu 0.00 0.00 0.00; Pd 1.42 -0.82 -1.82; Pd -1.42 -0.82 -1.82; Pd 0.00 1.64 -1.82; Pd 0.00 -3.16 -1.80; Pd 2.74 1.58 -1.80; Pd -2.74 1.58 -1.80"}, "saddle of the hop": {"energy_over_the_lowest_site_eV": 0.13, "place": "a bridge", "nearest_neighbours_A": "2 Pd at 2.39, 1 Pd at 2.86", "height_over_the_clean_slab's_outermost_atom_A": 1.82, "most_displaced_atom_of_the_slab": "Pd, by 0.12 Å", "adatom's_Bader_charge_e": 0.24, "adatom's_Hirshfeld_moment_muB": 0.0, "change_in_the_work_function_eV": -0.36, "adatom's_rough_share_of_the_motion_along_the_path": 0.96, "atoms_around_the_adatom_A": "Cu 0.00 0.00 0.00; Pd 1.47 0.05 -1.88; Pd -1.47 0.05 -1.88; Pd 0.00 -2.27 -1.74; Pd 0.00 2.39 -1.75; Pd -2.76 -2.33 -1.81; Pd 2.76 -2.33 -1.81; Pd -2.75 2.44 -1.81; Pd 2.75 2.44 -1.81; Pd 0.00 -0.73 -4.05"}, "other site 1": {"energy_over_the_lowest_site_eV": 0.05, "place": "an hcp hollow (above an atom of the second layer)", "nearest_neighbours_A": "1 Pd at 2.45, 2 Pd at 2.46", "height_over_the_clean_slab's_outermost_atom_A": 1.84, "most_displaced_atom_of_the_slab": "Pd, by 0.05 Å", "adatom's_Bader_charge_e": 0.24, "adatom's_Hirshfeld_moment_muB": 0.0, "change_in_the_work_function_eV": -0.36, "atoms_around_the_adatom_A": "Cu 0.00 0.00 0.00; Pd -1.41 0.82 -1.84; Pd 1.41 0.81 -1.84; Pd 0.00 -1.63 -1.84; Pd -2.74 -1.58 -1.83; Pd 0.00 3.16 -1.82; Pd 2.74 -1.58 -1.83; Pd 0.00 0.00 -4.06"}}, "clean_surface": {"work_function_eV": {"PBEsol": 5.4, "r²SCAN+rVV10": 5.29, "RPBE": 5.04}, "top_layer's_d_band_centre_from_the_Fermi_level_eV": {"PBEsol": {"Pd": -1.79}}, "largest_Hirshfeld_moment_of_an_atom_muB": {"PBEsol": 0.0, "r²SCAN+rVV10": 0.5, "RPBE": 0.41}}, "free_atom": {"moment_muB": {"PBEsol": 1.0, "r²SCAN+rVV10": 1.0, "RPBE": 1.0}}, "notes_on_the_results": {"doubts": ["The clean slab is magnetic in r²SCAN+rVV10 (up to 0.50 μB on an atom) and RPBE (up to 0.41 μB on an atom), but not in PBEsol. That magnetism may be an error of the functional, which its values then carry."]}, "run_times": ["r²SCAN+rVV10 relaxation of a bulk metal in the DFT code (1 atoms): 9 s on 8 vCPUs (AMD EPYC).", "r²SCAN+rVV10 relaxation of a clean slab (64 atoms): 696 s on 16 vCPUs (AMD EPYC).", "PBEsol relaxation of a bulk metal in the DFT code (1 atoms): 7 s on 8 vCPUs (AMD EPYC).", "PBEsol relaxation of a clean slab, 2 runs (64 atoms): 76 to 222 s each on 16 vCPUs (AMD EPYC).", "search for sites and paths on the learned potential PET-MAD-S v1.6.0 (65 atoms): 250 s on 8 vCPUs (AMD EPYC).", "PBEsol single points that steer the search in the DFT code, 2 runs (65 atoms): 28 to 96 s each on 16 vCPUs (AMD EPYC).", "search for sites and paths on the learned potential PET-OMAD-S v1.0.0, corrected to the DFT points so far, 5 runs (65 atoms): 47 to 244 s each on 8 vCPUs (AMD EPYC).", "PBEsol points that settle a minimum, and its search for lower states, in the DFT code, 2 runs (65 atoms): 215 to 293 s each on 16 vCPUs (AMD EPYC).", "PBEsol points that settle a saddle, and its search for lower states, in the DFT code (65 atoms): 283 s on 16 vCPUs (AMD EPYC).", "PBEsol single point of a clean slab, with the search for lower states, in the DFT code (64 atoms): 229 s on 16 vCPUs (AMD EPYC).", "PBEsol states of a free atom in the DFT code (1 atoms): 11 s on 8 vCPUs (AMD EPYC).", "PBEsol single points for the adatom's vibrations in the DFT code, 2 runs (65 atoms): 101 to 120 s each on 16 vCPUs (AMD EPYC).", "r²SCAN+rVV10 single point of a clean slab, with the search for lower states, in the DFT code (64 atoms): 250 s on 16 vCPUs (AMD EPYC).", "r²SCAN+rVV10 states of a free atom in the DFT code (1 atoms): 31 s on 8 vCPUs (AMD EPYC).", "r²SCAN+rVV10 points that settle a minimum, and its search for lower states, in the DFT code, 2 runs (65 atoms): 227 to 271 s each on 16 vCPUs (AMD EPYC).", "r²SCAN+rVV10 points that settle a saddle, and its search for lower states, in the DFT code (65 atoms): 288 s on 16 vCPUs (AMD EPYC).", "RPBE relaxation of a bulk metal in the DFT code (1 atoms): 12 s on 8 vCPUs (AMD EPYC).", "RPBE relaxation of a clean slab, 2 runs (64 atoms): 30 to 203 s each on 16 vCPUs (AMD EPYC).", "RPBE single point of a clean slab, with the search for lower states, in the DFT code (64 atoms): 193 s on 16 vCPUs (AMD EPYC).", "RPBE states of a free atom in the DFT code (1 atoms): 11 s on 8 vCPUs (AMD EPYC).", "RPBE points that settle a minimum, and its search for lower states, in the DFT code, 2 runs (65 atoms): 183 to 248 s each on 16 vCPUs (AMD EPYC).", "RPBE points that settle a saddle, and its search for lower states, in the DFT code (65 atoms): 242 s on 16 vCPUs (AMD EPYC)."]}